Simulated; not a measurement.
{"property": "hyperfine couplings of a paramagnetic defect, as ESR and ENDOR would see them", "host": "orthorhombic Si₂N₂O", "formula": "Si2N2O", "defect": "N on a site of O next to O on a site of N", "symbol": "N_O–O_N", "charge": 1, "spin_S": "1/2", "method": "Every coupling is calculated by DFT, and not measured, in the plane-wave PAW program VASP 6.6.1 (a patched build), with the tensors as in Szász, Hornos, Marsman and Gali (Phys. Rev. B 88, 075202). Each is under its method's name: the screened hybrid HSE06; DD-PBE0, an unscreened hybrid with a share of 1/ε∞ = 0.311 of exact exchange (with ε∞ from r²SCAN in our DFT code); the meta-GGA r²SCAN; or the GGA PBEsol. With less exact exchange a trapped carrier tends to spread further. The cell has 160 sites, on r²SCAN's lattice from our DFT code, with the Γ point alone, a cutoff of 400 eV and the PAW files N, O and Si_GW. The starting structure and the spin came from an earlier search over sites, shapes and spins, in r²SCAN and HSE06 in our DFT code. HSE06 relaxed it at that spin, aiming at forces under 0.05 eV/Å. Each method was then made self-consistent at that one structure and spin, from HSE06's orbitals. The contact term includes VASP's perturbative term for the core's polarisation at N and O, which VASP finds with a GGA's potential in every method. It leaves out the frozen core's polarisation at Si. The calculation is scalar-relativistic, with no spin–orbit coupling, and so has no g shift and no orbital term. It has no vibrations either. Nuclear spins, moments and abundances are from EasySpin's table, after Stone (IAEA INDC(NDS)-0658 and 0650).", "lab_check": "For nuclei other than transition-metal guests' own, the method passed its check against 73 measured couplings of 45 centres: HSE06's median error in a coupling's size was 7%, with 65 within 30%. DD-PBE0's was 7%, r²SCAN's 10% and PBEsol's 19%. HSE06's median error in 16 measured quadrupole couplings' sizes was 8%, and 58 of 71 centres had the point group of their source's model. Signs weren't checked, and many of the measured values were read from abstracts or from others' tables. Another 8 measured centres have no finished calculation.", "known_error": "In tests in HSE06 on a few centres, the largest coupling of the atom with the most spin changed by up to 7% in a cell twice as large (5 centres, in SiC, AlN, Si₃N₄ and HfO₂), by up to 3% with a higher cutoff and finer grids (9 centres), and by under 1% when relaxed further (10). In the first two of those tests, weaker couplings changed by up to 11% and 6%. All of those were at the Γ point. For five more centres in smaller cells of InGaZnO₄, In₂O₃ and ZnO, three of them at a mean-value point, the higher cutoff and finer grids changed none by over 4%. In narrower gaps the spin reaches further, and the errors are larger: for Se⁺ in Si, in PBEsol, 512 sites on a mesh changed the nearest Si's coupling by about 20%, and a weaker one by over a factor of two. Each PAW file was tested on a few small radicals or free ions, against all-electron X2C in PySCF in the same functional, with the coupling's operator by our own code. Each isotope below has VASP's error in a for the worst test with s-like spin, and for the worst with pure p or d spin, whose a comes from polarisation alone, where there was such a test. Those errors are percentages of the all-electron HSE06 value, and a positive one lies on the side away from zero. With p or d spin, much of r²SCAN's and PBEsol's difference from HSE06 in a is this error in the core's treatment, so b and the atoms' spins compare the functionals more fairly. The field gradients weren't tested in that way. Quadrupole couplings of B, Zn, Ga, Ge and In may be somewhat off. Searching 61 defects again, with three times the random moves, found a lower state at 7 of their 183 stable charges (4%).", "definitions": "Couplings are for H = S·A·I, with the state's whole spin S, and include the sign of the isotope's magnetic moment. The isotropic part a is the contact term. The axial part b is half of the dipolar principal value of largest size, so an axial tensor has a + 2b along its axis and a − b across it. At g = 2, 28.0 MHz splits a line by 1 mT. Vzz is the electric field gradient's principal value of largest size, and η is |Vxx − Vyy|/|Vzz|. In the methods other than HSE06, b and Vzz are from the principal values whose axes lie nearest to HSE06's. An atom's spin is the net spin, in electrons, of all the space that is nearer to it than to any other atom, so a vacancy's is shared among its neighbours. The parts by angular momentum are those within its PAW sphere, which misses much of a diffuse orbital and can take in some of a neighbour's. Places are in Å from the defect's middle. They and the axes are in the Cartesian frame of the primitive cell below. A small v is a vacancy.", "structure_in_HSE06": {"in_words": "One O lies on a 3-fold site of N, with 3 Si at 1.77 to 1.79 Å. One N lies on a 2-fold site of O, with 2 Si at 1.66 to 1.70 Å. Those two atoms are 2.86 Å apart.", "atoms_as_element_x_y_z_spin": ["O -1.01 -0.20 -0.99 0.00", "N 1.01 0.20 0.99 0.81", "Si -0.61 -0.04 0.74 0.00", "Si 2.67 -0.03 0.67 0.00", "Si -1.90 1.11 -1.79 0.00", "Si -0.56 -1.74 -1.78 0.00"]}, "spin_on_all_atoms_by_element": {"HSE06": {"N": 0.98, "O": 0.01, "Si": 0.01}, "DD-PBE0": {"N": 0.99, "O": 0.01, "Si": 0.01}, "r²SCAN": {"N": 0.99, "O": 0.01, "Si": 0.0}, "PBEsol": {"N": 0.96, "O": 0.03, "Si": 0.01}}, "isotopes": {"¹⁴N": {"I": "1", "γ/2π_MHz/T": 3.078, "Q_barn": 0.02044, "natural_abundance_percent": 99.632, "tests_on_radicals": {"with s-like spin": {"all_electron_a_in_HSE06_MHz": 127, "VASP's_error_percent": {"HSE06": 2, "r²SCAN": 13, "PBEsol": 5}}, "with pure p spin": {"all_electron_a_in_HSE06_MHz": 26.2, "VASP's_error_percent": {"HSE06": 6, "r²SCAN": 67, "PBEsol": 22}}, "VASP's_error_in_b_in_HSE06_percent": 3}}, "¹⁷O": {"I": "5/2", "γ/2π_MHz/T": -5.774, "Q_barn": -0.0256, "natural_abundance_percent": 0.038, "tests_on_radicals": {"with s-like spin": {"all_electron_a_in_HSE06_MHz": -275, "VASP's_error_percent": {"HSE06": 3, "r²SCAN": 15, "PBEsol": 6}}, "with pure p spin": {"all_electron_a_in_HSE06_MHz": -58.8, "VASP's_error_percent": {"HSE06": 5, "r²SCAN": 69, "PBEsol": 19}}, "VASP's_error_in_b_in_HSE06_percent": 2}}, "²⁹Si": {"I": "1/2", "γ/2π_MHz/T": -8.465, "natural_abundance_percent": 4.6832, "tests_on_radicals": {"with s-like spin": {"all_electron_a_in_HSE06_MHz": -416, "VASP's_error_percent": {"HSE06": 1, "r²SCAN": -5, "PBEsol": 2}}, "with pure p spin": {"all_electron_a_in_HSE06_MHz": -145, "VASP's_error_percent": {"HSE06": 3, "r²SCAN": -15, "PBEsol": 8}}, "VASP's_error_in_b_in_HSE06_percent": -1}}}, "about_the_shells": "No symmetry was imposed on the runs. The approximate point group has those of the crystal's operations that keep the nearby atoms within 0.07 Å (0.2 Å in a flexible network, if its bonds match), and the main spins and their couplings within 15%, in HSE06 or on a mesh if one was run. Spins and tensors are averaged over it, since the supercell and its k-point often have less symmetry than the defect. Where they split like nuclei by more than that, the group found is too low. A shell is the nuclei of one element that lie about as far from the defect's middle and whose principal values match within about 5% of the largest, by symmetry or by chance. Its values are their mean, and its place, neighbours and axis are those of one of them. Only the defect's own atoms, those with the most spin and the most strongly coupled are given, and none that lies nearly as close to the defect's image in the next cell. The values are for one frozen structure, whose spin can be gathered on fewer atoms than ESR finds. A real centre that hops or tunnels between like distortions shows their average, and one on another of the host's sites may differ.", "approximate_point_group": "C1", "shells": [{"nucleus": "¹⁴N", "count": 1, "role": "the defect's own and the one with the most spin in HSE06", "place_Å": "1.01 0.20 0.99", "neighbours": "2 Si at 1.66 to 1.70 Å", "spin_on_each_atom": {"HSE06": 0.813, "DD-PBE0": 0.835, "r²SCAN": 0.768, "PBEsol": 0.656}, "spin_in_its_sphere_in_HSE06": {"s": 0.02, "p": 0.516}, "isotropic_a_MHz": {"HSE06": 27.5, "DD-PBE0": 28.8, "r²SCAN": 48.4, "PBEsol": 18.6}, "core's_part_of_a_in_HSE06_MHz": -37.2, "axial_b_MHz": {"HSE06": 37.5, "DD-PBE0": 38.3, "r²SCAN": 36.1, "PBEsol": 30.0}, "principal_values_in_HSE06_MHz": [102, -10.8, -9.22], "axis_of_b_in_HSE06": "0.00 1.00 0.01", "quadrupole_coupling_eQVzz/h_MHz": {"HSE06": 5.37, "DD-PBE0": 5.53, "r²SCAN": 5.03, "PBEsol": 4.06}, "η_in_HSE06": 0.57}, {"nucleus": "¹⁷O", "count": 1, "role": "the defect's own", "place_Å": "-1.01 -0.20 -0.99", "from_the_nearest_atom_with_the_most_spin_Å": 2.86, "neighbours": "3 Si at 1.77 to 1.79 Å", "spin_on_each_atom": {"HSE06": -0.002, "DD-PBE0": -0.002, "r²SCAN": -0.003, "PBEsol": -0.002}, "spin_in_its_sphere_in_HSE06": {"p": -0.001}, "isotropic_a_MHz": {"HSE06": 3.25, "DD-PBE0": 3.29, "r²SCAN": 3.54, "PBEsol": 3.38}, "core's_part_of_a_in_HSE06_MHz": -0.2, "axial_b_MHz": {"HSE06": -0.11, "DD-PBE0": -0.11, "r²SCAN": -0.1, "PBEsol": -0.1}, "principal_values_in_HSE06_MHz": [3.42, 3.29, 3.02], "axis_of_b_in_HSE06": "0.65 -0.18 0.74", "quadrupole_coupling_eQVzz/h_MHz": {"HSE06": 6.5, "DD-PBE0": 6.53, "r²SCAN": 6.32, "PBEsol": 6.21}, "η_in_HSE06": 0.05}, {"nucleus": "²⁹Si", "count": 1, "place_Å": "-0.61 -0.04 0.74", "from_the_nearest_atom_with_the_most_spin_Å": 1.66, "neighbours": "3 N at 1.66 to 1.70 Å and 1 O at 1.78 Å", "spin_on_each_atom": {"HSE06": 0.002, "DD-PBE0": 0.002, "r²SCAN": -0.003, "PBEsol": 0.002}, "spin_in_its_sphere_in_HSE06": {"s": -0.004, "p": -0.009, "d": 0.008}, "isotropic_a_MHz": {"HSE06": 38.8, "DD-PBE0": 40.8, "r²SCAN": 39.5, "PBEsol": 29.0}, "axial_b_MHz": {"HSE06": -1.59, "DD-PBE0": -1.59, "r²SCAN": -1.36, "PBEsol": -1.49}, "principal_values_in_HSE06_MHz": [40.4, 40.3, 35.6], "axis_of_b_in_HSE06": "0.90 -0.36 0.25"}, {"nucleus": "²⁹Si", "count": 1, "place_Å": "2.67 -0.03 0.67", "from_the_nearest_atom_with_the_most_spin_Å": 1.7, "neighbours": "4 N at 1.70 to 1.72 Å", "spin_on_each_atom": {"HSE06": -0.001, "DD-PBE0": -0.001, "r²SCAN": -0.005, "PBEsol": -0.001}, "spin_in_its_sphere_in_HSE06": {"s": -0.003, "p": -0.009, "d": 0.005}, "isotropic_a_MHz": {"HSE06": 29.7, "DD-PBE0": 31.1, "r²SCAN": 30.6, "PBEsol": 22.8}, "axial_b_MHz": {"HSE06": -0.92, "DD-PBE0": -0.91, "r²SCAN": -0.71, "PBEsol": -0.89}, "principal_values_in_HSE06_MHz": [31.2, 29.9, 27.8], "axis_of_b_in_HSE06": "0.94 0.31 -0.16"}, {"nucleus": "¹⁴N", "count": 1, "place_Å": "2.99 -1.55 1.43", "from_the_nearest_atom_with_the_most_spin_Å": 2.68, "neighbours": "3 Si at 1.72 Å", "spin_on_each_atom": {"HSE06": 0.057, "DD-PBE0": 0.051, "r²SCAN": 0.07, "PBEsol": 0.089}, "spin_in_its_sphere_in_HSE06": {"s": 0.003, "p": 0.041}, "isotropic_a_MHz": {"HSE06": 8.01, "DD-PBE0": 8.18, "r²SCAN": 9.45, "PBEsol": 7.19}, "core's_part_of_a_in_HSE06_MHz": -3.03, "axial_b_MHz": {"HSE06": 3.27, "DD-PBE0": 2.98, "r²SCAN": 3.95, "PBEsol": 4.64}, "principal_values_in_HSE06_MHz": [14.6, 4.8, 4.69], "axis_of_b_in_HSE06": "0.93 -0.16 0.33", "quadrupole_coupling_eQVzz/h_MHz": {"HSE06": -1.9, "DD-PBE0": -1.96, "r²SCAN": -1.69, "PBEsol": -1.48}, "η_in_HSE06": 0.02}, {"nucleus": "¹⁴N", "count": 1, "place_Å": "-0.97 -1.55 1.41", "from_the_nearest_atom_with_the_most_spin_Å": 2.68, "neighbours": "3 Si at 1.70 to 1.74 Å", "spin_on_each_atom": {"HSE06": 0.053, "DD-PBE0": 0.049, "r²SCAN": 0.063, "PBEsol": 0.077}, "spin_in_its_sphere_in_HSE06": {"s": 0.003, "p": 0.039}, "isotropic_a_MHz": {"HSE06": 8.11, "DD-PBE0": 8.31, "r²SCAN": 9.32, "PBEsol": 6.98}, "core's_part_of_a_in_HSE06_MHz": -2.86, "axial_b_MHz": {"HSE06": 3.11, "DD-PBE0": 2.89, "r²SCAN": 3.66, "PBEsol": 4.1}, "principal_values_in_HSE06_MHz": [14.3, 5.04, 4.95], "axis_of_b_in_HSE06": "0.93 0.17 -0.33", "quadrupole_coupling_eQVzz/h_MHz": {"HSE06": -2.08, "DD-PBE0": -2.13, "r²SCAN": -1.89, "PBEsol": -1.71}, "η_in_HSE06": 0.11}, {"nucleus": "¹⁴N", "count": 1, "place_Å": "3.54 1.23 1.43", "from_the_nearest_atom_with_the_most_spin_Å": 2.76, "neighbours": "3 Si at 1.71 to 1.73 Å", "spin_on_each_atom": {"HSE06": 0.032, "DD-PBE0": 0.028, "r²SCAN": 0.043, "PBEsol": 0.06}, "spin_in_its_sphere_in_HSE06": {"s": 0.001, "p": 0.024}, "isotropic_a_MHz": {"HSE06": 1.51, "DD-PBE0": 1.67, "r²SCAN": 2.3, "PBEsol": 0.9}, "core's_part_of_a_in_HSE06_MHz": -1.82, "axial_b_MHz": {"HSE06": 1.99, "DD-PBE0": 1.78, "r²SCAN": 2.57, "PBEsol": 3.22}, "principal_values_in_HSE06_MHz": [5.48, -0.54, -0.42], "axis_of_b_in_HSE06": "0.99 -0.14 0.03", "quadrupole_coupling_eQVzz/h_MHz": {"HSE06": -2.0, "DD-PBE0": -2.05, "r²SCAN": -1.8, "PBEsol": -1.62}, "η_in_HSE06": 0.04}, {"nucleus": "¹⁴N", "count": 1, "place_Å": "-1.54 1.21 1.41", "from_the_nearest_atom_with_the_most_spin_Å": 2.78, "neighbours": "3 Si at 1.69 to 1.74 Å", "spin_on_each_atom": {"HSE06": 0.029, "DD-PBE0": 0.026, "r²SCAN": 0.038, "PBEsol": 0.049}, "spin_in_its_sphere_in_HSE06": {"s": 0.001, "p": 0.022}, "isotropic_a_MHz": {"HSE06": 1.23, "DD-PBE0": 1.39, "r²SCAN": 1.89, "PBEsol": 0.61}, "core's_part_of_a_in_HSE06_MHz": -1.72, "axial_b_MHz": {"HSE06": 1.89, "DD-PBE0": 1.73, "r²SCAN": 2.35, "PBEsol": 2.73}, "principal_values_in_HSE06_MHz": [5.02, -0.72, -0.6], "axis_of_b_in_HSE06": "0.99 0.14 -0.05", "quadrupole_coupling_eQVzz/h_MHz": {"HSE06": -2.07, "DD-PBE0": -2.12, "r²SCAN": -1.9, "PBEsol": -1.77}, "η_in_HSE06": 0.17}], "agreement_between_methods": {"about": "Each is against HSE06. The overlap is 1 − Σ|s − s′|/Σ(|s| + |s′|) over all atoms, and is 1 where their spins are the same. The counts and the mean are over the shells above that have a principal value of 5 MHz or more in HSE06, and the mean is of the changes' sizes, in the principal value whose axis lies nearest to that of HSE06's largest.", "DD-PBE0": {"overlap_of_the_atoms'_spins": 0.98, "shells_with_the_same_sign_of_a": "7 of 7", "same_strongest_shell": true, "mean_change_in_the_largest_principal_value_percent": 4}, "r²SCAN": {"overlap_of_the_atoms'_spins": 0.95, "shells_with_the_same_sign_of_a": "7 of 7", "same_strongest_shell": true, "mean_change_in_the_largest_principal_value_percent": 18}, "PBEsol": {"overlap_of_the_atoms'_spins": 0.85, "shells_with_the_same_sign_of_a": "7 of 7", "same_strongest_shell": true, "mean_change_in_the_largest_principal_value_percent": 21}}, "host_crystal": {"space_group": "Cmc2_1", "primitive_cell_Å": ["0.0000 0.0000 4.8559", "4.4423 2.7505 0.0000", "-4.4423 2.7505 0.0000"], "supercell_matrix": [[-2, 2, 1], [-2, -2, -1], [0, -2, 1]], "nearest_image_Å": 13.5}, "run_times": ["a rough start in PBEsol or PBEsol+U, an HSE06 relaxation, and the couplings in HSE06 and then in the three other methods, in VASP (160 atoms): 4,797 s on 16 vCPUs (AMD EPYC)."]}